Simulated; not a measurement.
{"series": "A molecule breaks one of a surface atom's bonds (the etchant: HF; the proton's relay: none; the surface: Si(100)-(2×1), with one H on each dimer atom; the site: 1; the atom's end groups: F; the atom's bonds to the solid: 3; the strain, in %: 2; the kind of bond: one to the solid)", "what_changes": "the bond", "about": "These values are gathered from the members' own records, and the series may have further members that aren't given here. A pair of members is compared in the methods that have both. The methods disagree on it if two put it in opposite orders, each by more than any stated margin, and it's otherwise too close to tell if one is within that margin. Signs are counted likewise. A percentage is null where the mean size is within the margin. Agreement between methods doesn't show that they're right.", "quantities": [{"quantity": "the barrier from the lowest earlier minimum on the surface to the saddle, in eV", "methods_and_checks": ["Plane-wave PAW DFT on slabs in VASP 6.6.1, with no zero-point terms. A learned potential proposed the structures, r²SCAN+rVV10 converged them, and any other method is a single point on those. Where 17 saddles from the same search were set against experiments, mostly for small molecules on silicon and metals, r²SCAN+rVV10's energy from the gas was off by 0.38 eV on average (70% of their mean size), and too low in 16. Against seven measured activation energies of eliminations from silanes, halodisilanes and germanes in the gas, r²SCAN+rVV10 with zero-point terms was off by 0.18 eV on average (8%), and missed our mark on the changes between like reactions (0.28 eV off, or about 100% of their mean size). On those molecules ωB97M-V (7%) and CCSD(T) (5%) met our marks. The highest step of one atom's removal didn't predict the measured activation energies of eight whole etches of Si and SiO₂, and missed our mark. Three of those, all by halogens or their atoms, had a stage for which no path to a stable product was found, and the other five were off by 0.8 eV on average (about 80%). These checks, and any counts of repeated searches, are from calculations in our DFT code, another code. The quickest 26 of 28 steps that were searched afresh in both codes had the same sort of outcome, though in one a search found only a part of the path. Their r²SCAN+rVV10 barriers and other energies differed by a mean 0.018 eV (under 2%), and by at most 0.05 eV but for two reaction energies (0.13 and 0.28 eV), whose searches probably found different products. The other 2 weren't compared. RPBE has no dispersion term, so can put a state that dispersion binds, as it does a large adsorbed molecule, far too high. The methods' agreement is therefore also counted without it. A value “on a cluster” is a hybrid's on the slab, corrected to the named method on a cluster that is cut from it, and so isn't independent of that hybrid's."], "members": [{"member": "to *Si (a back bond)", "note": "Its own record lists a doubt.", "r²SCAN+rVV10": 1.53, "HSE06-D3(BJ)": 1.67, "rev-vdW-DF2": 1.47, "RPBE": 1.55, "ωB97M-V on a cluster": 1.71}, {"member": "to *SiH (a dimer bond)", "note": "Its own record lists a doubt.", "r²SCAN+rVV10": 1.46, "HSE06-D3(BJ)": 1.54, "rev-vdW-DF2": 1.39, "RPBE": 1.48, "ωB97M-V on a cluster": 1.56}], "agreement": {"margin": 0.03, "all methods but RPBE and ωB97M-V on a cluster": {"on_each_member's_sign": {"agree": 2, "disagree": 0}, "on_each_pair's_order": {"agree": 1, "disagree": 0}}, "all methods": {"on_each_member's_sign": {"agree": 2, "disagree": 0}, "on_each_pair's_order": {"agree": 1, "disagree": 0}}, "HSE06-D3(BJ) against r²SCAN+rVV10": {"on_each_member's_sign": {"agree": 2, "disagree": 0}, "on_each_pair's_order": {"agree": 1, "disagree": 0}, "mean_difference": 0.11, "mean_absolute_difference_as_percent_of_the_mean_size": 7.4, "mean_absolute_difference_in_changes_between_members_as_percent_of_their_mean_size": 85.7}, "rev-vdW-DF2 against r²SCAN+rVV10": {"on_each_member's_sign": {"agree": 2, "disagree": 0}, "on_each_pair's_order": {"agree": 1, "disagree": 0}, "mean_difference": -0.065, "mean_absolute_difference_as_percent_of_the_mean_size": 4.3, "mean_absolute_difference_in_changes_between_members_as_percent_of_their_mean_size": 14.3}, "RPBE against r²SCAN+rVV10": {"on_each_member's_sign": {"agree": 2, "disagree": 0}, "on_each_pair's_order": {"agree": 1, "disagree": 0}, "mean_difference": 0.02, "mean_absolute_difference_as_percent_of_the_mean_size": 1.3, "mean_absolute_difference_in_changes_between_members_as_percent_of_their_mean_size": 0.0}, "ωB97M-V on a cluster against r²SCAN+rVV10": {"on_each_member's_sign": {"agree": 2, "disagree": 0}, "on_each_pair's_order": {"agree": 1, "disagree": 0}, "mean_difference": 0.14, "mean_absolute_difference_as_percent_of_the_mean_size": 9.4, "mean_absolute_difference_in_changes_between_members_as_percent_of_their_mean_size": 114.3}}}, {"quantity": "the largest rise on the whole way from the reactants to the products, any desorption included, in eV", "methods_and_checks": ["Plane-wave PAW DFT on slabs in VASP 6.6.1, with no zero-point terms. A learned potential proposed the structures, r²SCAN+rVV10 converged them, and any other method is a single point on those. Where 17 saddles from the same search were set against experiments, mostly for small molecules on silicon and metals, r²SCAN+rVV10's energy from the gas was off by 0.38 eV on average (70% of their mean size), and too low in 16. Against seven measured activation energies of eliminations from silanes, halodisilanes and germanes in the gas, r²SCAN+rVV10 with zero-point terms was off by 0.18 eV on average (8%), and missed our mark on the changes between like reactions (0.28 eV off, or about 100% of their mean size). On those molecules ωB97M-V (7%) and CCSD(T) (5%) met our marks. The highest step of one atom's removal didn't predict the measured activation energies of eight whole etches of Si and SiO₂, and missed our mark. Three of those, all by halogens or their atoms, had a stage for which no path to a stable product was found, and the other five were off by 0.8 eV on average (about 80%). These checks, and any counts of repeated searches, are from calculations in our DFT code, another code. The quickest 26 of 28 steps that were searched afresh in both codes had the same sort of outcome, though in one a search found only a part of the path. Their r²SCAN+rVV10 barriers and other energies differed by a mean 0.018 eV (under 2%), and by at most 0.05 eV but for two reaction energies (0.13 and 0.28 eV), whose searches probably found different products. The other 2 weren't compared. RPBE has no dispersion term, so can put a state that dispersion binds, as it does a large adsorbed molecule, far too high. The methods' agreement is therefore also counted without it. A value “on a cluster” is a hybrid's on the slab, corrected to the named method on a cluster that is cut from it, and so isn't independent of that hybrid's."], "members": [{"member": "to *Si (a back bond)", "note": "Its own record lists a doubt.", "r²SCAN+rVV10": 1.53, "HSE06-D3(BJ)": 1.67, "rev-vdW-DF2": 1.47, "RPBE": 1.55, "ωB97M-V on a cluster": 1.71}, {"member": "to *SiH (a dimer bond)", "note": "Its own record lists a doubt.", "r²SCAN+rVV10": 1.46, "HSE06-D3(BJ)": 1.54, "rev-vdW-DF2": 1.39, "RPBE": 1.48, "ωB97M-V on a cluster": 1.56}], "agreement": {"margin": 0.03, "all methods but RPBE and ωB97M-V on a cluster": {"on_each_member's_sign": {"agree": 2, "disagree": 0}, "on_each_pair's_order": {"agree": 1, "disagree": 0}}, "all methods": {"on_each_member's_sign": {"agree": 2, "disagree": 0}, "on_each_pair's_order": {"agree": 1, "disagree": 0}}, "HSE06-D3(BJ) against r²SCAN+rVV10": {"on_each_member's_sign": {"agree": 2, "disagree": 0}, "on_each_pair's_order": {"agree": 1, "disagree": 0}, "mean_difference": 0.11, "mean_absolute_difference_as_percent_of_the_mean_size": 7.4, "mean_absolute_difference_in_changes_between_members_as_percent_of_their_mean_size": 85.7}, "rev-vdW-DF2 against r²SCAN+rVV10": {"on_each_member's_sign": {"agree": 2, "disagree": 0}, "on_each_pair's_order": {"agree": 1, "disagree": 0}, "mean_difference": -0.065, "mean_absolute_difference_as_percent_of_the_mean_size": 4.3, "mean_absolute_difference_in_changes_between_members_as_percent_of_their_mean_size": 14.3}, "RPBE against r²SCAN+rVV10": {"on_each_member's_sign": {"agree": 2, "disagree": 0}, "on_each_pair's_order": {"agree": 1, "disagree": 0}, "mean_difference": 0.02, "mean_absolute_difference_as_percent_of_the_mean_size": 1.3, "mean_absolute_difference_in_changes_between_members_as_percent_of_their_mean_size": 0.0}, "ωB97M-V on a cluster against r²SCAN+rVV10": {"on_each_member's_sign": {"agree": 2, "disagree": 0}, "on_each_pair's_order": {"agree": 1, "disagree": 0}, "mean_difference": 0.14, "mean_absolute_difference_as_percent_of_the_mean_size": 9.4, "mean_absolute_difference_in_changes_between_members_as_percent_of_their_mean_size": 114.3}}}, {"quantity": "the saddle's energy from the gas, in eV", "methods_and_checks": ["Plane-wave PAW DFT on slabs in VASP 6.6.1, with no zero-point terms. A learned potential proposed the structures, r²SCAN+rVV10 converged them, and any other method is a single point on those. Where 17 saddles from the same search were set against experiments, mostly for small molecules on silicon and metals, r²SCAN+rVV10's energy from the gas was off by 0.38 eV on average (70% of their mean size), and too low in 16. Against seven measured activation energies of eliminations from silanes, halodisilanes and germanes in the gas, r²SCAN+rVV10 with zero-point terms was off by 0.18 eV on average (8%), and missed our mark on the changes between like reactions (0.28 eV off, or about 100% of their mean size). On those molecules ωB97M-V (7%) and CCSD(T) (5%) met our marks. The highest step of one atom's removal didn't predict the measured activation energies of eight whole etches of Si and SiO₂, and missed our mark. Three of those, all by halogens or their atoms, had a stage for which no path to a stable product was found, and the other five were off by 0.8 eV on average (about 80%). These checks, and any counts of repeated searches, are from calculations in our DFT code, another code. The quickest 26 of 28 steps that were searched afresh in both codes had the same sort of outcome, though in one a search found only a part of the path. Their r²SCAN+rVV10 barriers and other energies differed by a mean 0.018 eV (under 2%), and by at most 0.05 eV but for two reaction energies (0.13 and 0.28 eV), whose searches probably found different products. The other 2 weren't compared. RPBE has no dispersion term, so can put a state that dispersion binds, as it does a large adsorbed molecule, far too high. The methods' agreement is therefore also counted without it. A value “on a cluster” is a hybrid's on the slab, corrected to the named method on a cluster that is cut from it, and so isn't independent of that hybrid's."], "members": [{"member": "to *Si (a back bond)", "note": "Its own record lists a doubt.", "r²SCAN+rVV10": 1.13, "HSE06-D3(BJ)": 1.34, "rev-vdW-DF2": 1.1, "RPBE": 1.46, "ωB97M-V on a cluster": 1.36}, {"member": "to *SiH (a dimer bond)", "note": "Its own record lists a doubt.", "r²SCAN+rVV10": 1.06, "HSE06-D3(BJ)": 1.2, "rev-vdW-DF2": 1.03, "RPBE": 1.38, "ωB97M-V on a cluster": 1.22}], "agreement": {"margin": 0.03, "all methods but RPBE and ωB97M-V on a cluster": {"on_each_member's_sign": {"agree": 2, "disagree": 0}, "on_each_pair's_order": {"agree": 1, "disagree": 0}}, "all methods": {"on_each_member's_sign": {"agree": 2, "disagree": 0}, "on_each_pair's_order": {"agree": 1, "disagree": 0}}, "HSE06-D3(BJ) against r²SCAN+rVV10": {"on_each_member's_sign": {"agree": 2, "disagree": 0}, "on_each_pair's_order": {"agree": 1, "disagree": 0}, "mean_difference": 0.175, "mean_absolute_difference_as_percent_of_the_mean_size": 16.0, "mean_absolute_difference_in_changes_between_members_as_percent_of_their_mean_size": 100.0}, "rev-vdW-DF2 against r²SCAN+rVV10": {"on_each_member's_sign": {"agree": 2, "disagree": 0}, "on_each_pair's_order": {"agree": 1, "disagree": 0}, "mean_difference": -0.03, "mean_absolute_difference_as_percent_of_the_mean_size": 2.7, "mean_absolute_difference_in_changes_between_members_as_percent_of_their_mean_size": 0.0}, "RPBE against r²SCAN+rVV10": {"on_each_member's_sign": {"agree": 2, "disagree": 0}, "on_each_pair's_order": {"agree": 1, "disagree": 0}, "mean_difference": 0.325, "mean_absolute_difference_as_percent_of_the_mean_size": 29.7, "mean_absolute_difference_in_changes_between_members_as_percent_of_their_mean_size": 14.3}, "ωB97M-V on a cluster against r²SCAN+rVV10": {"on_each_member's_sign": {"agree": 2, "disagree": 0}, "on_each_pair's_order": {"agree": 1, "disagree": 0}, "mean_difference": 0.195, "mean_absolute_difference_as_percent_of_the_mean_size": 17.8, "mean_absolute_difference_in_changes_between_members_as_percent_of_their_mean_size": 100.0}}}, {"quantity": "the adsorption energy, in eV", "methods_and_checks": ["Plane-wave PAW DFT on slabs in VASP 6.6.1, with no zero-point terms. A learned potential proposed the structures, r²SCAN+rVV10 converged them, and any other method is a single point on those. Where 17 saddles from the same search were set against experiments, mostly for small molecules on silicon and metals, r²SCAN+rVV10's energy from the gas was off by 0.38 eV on average (70% of their mean size), and too low in 16. Against seven measured activation energies of eliminations from silanes, halodisilanes and germanes in the gas, r²SCAN+rVV10 with zero-point terms was off by 0.18 eV on average (8%), and missed our mark on the changes between like reactions (0.28 eV off, or about 100% of their mean size). On those molecules ωB97M-V (7%) and CCSD(T) (5%) met our marks. The highest step of one atom's removal didn't predict the measured activation energies of eight whole etches of Si and SiO₂, and missed our mark. Three of those, all by halogens or their atoms, had a stage for which no path to a stable product was found, and the other five were off by 0.8 eV on average (about 80%). These checks, and any counts of repeated searches, are from calculations in our DFT code, another code. The quickest 26 of 28 steps that were searched afresh in both codes had the same sort of outcome, though in one a search found only a part of the path. Their r²SCAN+rVV10 barriers and other energies differed by a mean 0.018 eV (under 2%), and by at most 0.05 eV but for two reaction energies (0.13 and 0.28 eV), whose searches probably found different products. The other 2 weren't compared. RPBE has no dispersion term, so can put a state that dispersion binds, as it does a large adsorbed molecule, far too high. The methods' agreement is therefore also counted without it. A value “on a cluster” is a hybrid's on the slab, corrected to the named method on a cluster that is cut from it, and so isn't independent of that hybrid's."], "members": [{"member": "to *Si (a back bond)", "note": "Its own record lists a doubt.", "r²SCAN+rVV10": -0.4, "HSE06-D3(BJ)": -0.33, "rev-vdW-DF2": -0.36, "RPBE": -0.09, "ωB97M-V on a cluster": -0.35}, {"member": "to *SiH (a dimer bond)", "note": "Its own record lists a doubt.", "r²SCAN+rVV10": -0.4, "HSE06-D3(BJ)": -0.34, "rev-vdW-DF2": -0.37, "RPBE": -0.1, "ωB97M-V on a cluster": -0.34}], "agreement": {"margin": 0.03, "all methods but RPBE and ωB97M-V on a cluster": {"on_each_member's_sign": {"agree": 2, "disagree": 0}, "on_each_pair's_order": {"agree": 0, "disagree": 0, "too_close_to_tell": 1}}, "all methods": {"on_each_member's_sign": {"agree": 2, "disagree": 0}, "on_each_pair's_order": {"agree": 0, "disagree": 0, "too_close_to_tell": 1}}, "HSE06-D3(BJ) against r²SCAN+rVV10": {"on_each_member's_sign": {"agree": 2, "disagree": 0}, "on_each_pair's_order": {"agree": 0, "disagree": 0, "too_close_to_tell": 1}, "mean_difference": 0.065, "mean_absolute_difference_as_percent_of_the_mean_size": 16.2, "mean_absolute_difference_in_changes_between_members_as_percent_of_their_mean_size": null}, "rev-vdW-DF2 against r²SCAN+rVV10": {"on_each_member's_sign": {"agree": 2, "disagree": 0}, "on_each_pair's_order": {"agree": 0, "disagree": 0, "too_close_to_tell": 1}, "mean_difference": 0.035, "mean_absolute_difference_as_percent_of_the_mean_size": 8.8, "mean_absolute_difference_in_changes_between_members_as_percent_of_their_mean_size": null}, "RPBE against r²SCAN+rVV10": {"on_each_member's_sign": {"agree": 2, "disagree": 0}, "on_each_pair's_order": {"agree": 0, "disagree": 0, "too_close_to_tell": 1}, "mean_difference": 0.305, "mean_absolute_difference_as_percent_of_the_mean_size": 76.2, "mean_absolute_difference_in_changes_between_members_as_percent_of_their_mean_size": null}, "ωB97M-V on a cluster against r²SCAN+rVV10": {"on_each_member's_sign": {"agree": 2, "disagree": 0}, "on_each_pair's_order": {"agree": 0, "disagree": 0, "too_close_to_tell": 1}, "mean_difference": 0.055, "mean_absolute_difference_as_percent_of_the_mean_size": 13.8, "mean_absolute_difference_in_changes_between_members_as_percent_of_their_mean_size": null}}}, {"quantity": "the reaction energy, in eV", "methods_and_checks": ["Plane-wave PAW DFT on slabs in VASP 6.6.1, with no zero-point terms. A learned potential proposed the structures, r²SCAN+rVV10 converged them, and any other method is a single point on those. Where 17 saddles from the same search were set against experiments, mostly for small molecules on silicon and metals, r²SCAN+rVV10's energy from the gas was off by 0.38 eV on average (70% of their mean size), and too low in 16. Against seven measured activation energies of eliminations from silanes, halodisilanes and germanes in the gas, r²SCAN+rVV10 with zero-point terms was off by 0.18 eV on average (8%), and missed our mark on the changes between like reactions (0.28 eV off, or about 100% of their mean size). On those molecules ωB97M-V (7%) and CCSD(T) (5%) met our marks. The highest step of one atom's removal didn't predict the measured activation energies of eight whole etches of Si and SiO₂, and missed our mark. Three of those, all by halogens or their atoms, had a stage for which no path to a stable product was found, and the other five were off by 0.8 eV on average (about 80%). These checks, and any counts of repeated searches, are from calculations in our DFT code, another code. The quickest 26 of 28 steps that were searched afresh in both codes had the same sort of outcome, though in one a search found only a part of the path. Their r²SCAN+rVV10 barriers and other energies differed by a mean 0.018 eV (under 2%), and by at most 0.05 eV but for two reaction energies (0.13 and 0.28 eV), whose searches probably found different products. The other 2 weren't compared. RPBE has no dispersion term, so can put a state that dispersion binds, as it does a large adsorbed molecule, far too high. The methods' agreement is therefore also counted without it. A value “on a cluster” is a hybrid's on the slab, corrected to the named method on a cluster that is cut from it, and so isn't independent of that hybrid's."], "members": [{"member": "to *Si (a back bond)", "note": "Its own record lists a doubt.", "r²SCAN+rVV10": -0.96, "HSE06-D3(BJ)": -0.74, "rev-vdW-DF2": -0.8, "RPBE": -0.43, "ωB97M-V on a cluster": -0.96}, {"member": "to *SiH (a dimer bond)", "note": "Its own record lists a doubt.", "r²SCAN+rVV10": -1.65, "HSE06-D3(BJ)": -1.44, "rev-vdW-DF2": -1.48, "RPBE": -1.08, "ωB97M-V on a cluster": -1.66}], "agreement": {"margin": 0.03, "all methods but RPBE and ωB97M-V on a cluster": {"on_each_member's_sign": {"agree": 2, "disagree": 0}, "on_each_pair's_order": {"agree": 1, "disagree": 0}}, "all methods": {"on_each_member's_sign": {"agree": 2, "disagree": 0}, "on_each_pair's_order": {"agree": 1, "disagree": 0}}, "HSE06-D3(BJ) against r²SCAN+rVV10": {"on_each_member's_sign": {"agree": 2, "disagree": 0}, "on_each_pair's_order": {"agree": 1, "disagree": 0}, "mean_difference": 0.215, "mean_absolute_difference_as_percent_of_the_mean_size": 16.5, "mean_absolute_difference_in_changes_between_members_as_percent_of_their_mean_size": 1.4}, "rev-vdW-DF2 against r²SCAN+rVV10": {"on_each_member's_sign": {"agree": 2, "disagree": 0}, "on_each_pair's_order": {"agree": 1, "disagree": 0}, "mean_difference": 0.165, "mean_absolute_difference_as_percent_of_the_mean_size": 12.6, "mean_absolute_difference_in_changes_between_members_as_percent_of_their_mean_size": 1.4}, "RPBE against r²SCAN+rVV10": {"on_each_member's_sign": {"agree": 2, "disagree": 0}, "on_each_pair's_order": {"agree": 1, "disagree": 0}, "mean_difference": 0.55, "mean_absolute_difference_as_percent_of_the_mean_size": 42.1, "mean_absolute_difference_in_changes_between_members_as_percent_of_their_mean_size": 5.8}, "ωB97M-V on a cluster against r²SCAN+rVV10": {"on_each_member's_sign": {"agree": 2, "disagree": 0}, "on_each_pair's_order": {"agree": 1, "disagree": 0}, "mean_difference": -0.005, "mean_absolute_difference_as_percent_of_the_mean_size": 0.4, "mean_absolute_difference_in_changes_between_members_as_percent_of_their_mean_size": 1.4}}}]}